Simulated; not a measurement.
{"material": "amorphous Ga₀.₆Al₀.₄O₁.₅ on monolayer MoS₂", "family": "amorphous insulators on monolayer channels", "design": {"channel": "MoS2", "host": "Ga", "guest": "Al", "share": 0.4, "nitrogen": 0}, "what": "one cell of amorphous Ga₀.₆Al₀.₄O₁.₅", "formula": "Al20Ga30O75", "method": "Quenched from the melt with the learned potential PET-MAD, which also gave the vibrations, and relaxed with its cell in r²SCAN (our DFT code). The gap with vibrations is from one snapshot, so its difference from the gap at rest is noisy. A gap is at Γ. It passes over one filled level for every 20 anions, and up to as many empty ones that are spread over fewer than ten atoms. The optical permittivity is from r²SCAN in VASP.", "check_against_measurements": {"summary": "This method failed its check, against 20 barriers for holes by photoemission on MoS₂ and WS₂ of one or more layers. A change of insulator was 1.31 eV off (root mean square), where 0.5 was allowed and predicting no change gives 1.28. The values were 1.0 eV off, and the worst, one each of TiO₂ and ZnO, 2.5 eV. Three changes of channel on silica were 0.95 eV off, against 0.57. Six conduction edges by internal photoemission were from 0.4 eV too low to 1.4 eV too high. These figures are from before hydrogen was tethered to the anions in the melt. The channel's gap, which the barrier for electrons subtracts, is unchecked, as are the density, the permittivity and the bonds.", "properties": {}}, "caveats": ["By our own rule, a cell is partly crystallised if its cations' strongest Bragg peak is over half a perfect crystal's. Glassy ones have 0.15 to 0.4 of it, and some lie between.", "The hybrid's gaps of these glasses can miss those of real films by about 2 eV either way. Silica's is 9.9 eV against a measured 8.9 (Afanas'ev and Stesmans, 2000)."], "quench_ps": 13.8, "partly_crystallised": false, "density_g_cm3": 4.244, "optical_permittivity_zz": 3.131, "gap_ev": {"r2scan": 2.933, "hse06": 4.081, "dielectric_dependent_pbe0": 5.522, "dielectric_dependent_pbe0_with_vibrations": 5.286}, "cations": {"Al": {"anions_around": 4.35, "median_bond_angstrom": 1.791}, "Ga": {"anions_around": 4.433, "median_bond_angstrom": 1.87}}, "largest_force_left_ev_angstrom": 0.047, "structure_from_learned_potential": {"lattice_angstrom": [[11.476, 0.0, 0.0], [0.0, 11.476, 0.0], [0.0, 0.0, 11.476]], "sites_fractional": [["O", 0.0132, 0.6965, 0.3412], ["O", 0.7275, 0.3649, 0.0433], ["Ga", 0.44, 0.974, 0.9263], ["O", 0.4202, 0.1353, 0.8927], ["Ga", 0.6553, 0.7587, 0.8346], ["O", 0.4392, 0.4379, 0.6781], ["O", 0.5799, 0.348, 0.8184], ["Al", 0.8578, 0.2359, 0.4533], ["Al", 0.141, 0.1913, 0.7167], ["O", 0.3139, 0.7152, 0.726], ["O", 0.1978, 0.9544, 0.6332], ["O", 0.1897, 0.4833, 0.6399], ["Ga", 0.8912, 0.7836, 0.3078], ["Al", 0.2947, 0.4252, 0.7333], ["O", 0.7841, 0.3735, 0.4976], ["Al", 0.6094, 0.4477, 0.1002], ["O", 0.0376, 0.1577, 0.2253], ["Ga", 0.2785, 0.8257, 0.6014], ["O", 0.3119, 0.8298, 0.4225], ["Al", 0.2801, 0.198, 0.9175], ["O", 0.0037, 0.508, 0.5435], ["O", 0.3398, 0.5139, 0.8506], ["O", 0.1968, 0.2544, 0.5835], ["Ga", 0.6409, 0.8787, 0.4094], ["O", 0.0055, 0.296, 0.4643], ["O", 0.5555, 0.6302, 0.7725], ["Al", 0.0962, 0.6076, 0.6202], ["O", 0.2914, 0.9347, 0.9781], ["O", 0.7867, 0.8078, 0.435], ["O", 0.0846, 0.4209, 0.2451], ["O", 0.7757, 0.7394, 0.2025], ["Al", 0.083, 0.373, 0.5799], ["Ga", 0.2069, 0.7026, 0.0713], ["O", 0.3653, 0.7017, 0.9947], ["O", 0.0426, 0.3194, 0.7225], ["O", 0.1665, 0.5537, 0.1017], ["Al", 0.2967, 0.2246, 0.4713], ["Ga", 0.0267, 0.1826, 0.0672], ["O", 0.1195, 0.9413, 0.3851], ["O", 0.0313, 0.0212, 0.023], ["Ga", 0.2996, 0.1718, 0.2043], ["O", 0.5732, 0.7344, 0.3859], ["Ga", 0.6755, 0.6479, 0.2955], ["Ga", 0.9613, 0.3546, 0.8528], ["O", 0.8162, 0.6978, 0.8535], ["O", 0.6332, 0.9803, 0.5296], ["Ga", 0.8516, 0.5185, 0.495], ["O", 0.6262, 0.2108, 0.417], ["Ga", 0.7896, 0.0847, 0.9377], ["O", 0.3769, 0.3512, 0.4461], ["Ga", 0.1539, 0.7595, 0.3779], ["O", 0.3719, 0.435, 0.2151], ["Al", 0.9214, 0.9253, 0.0793], ["Ga", 0.4071, 0.7069, 0.3609], ["O", 0.5341, 0.5091, 0.9818], ["O", 0.8882, 0.0923, 0.4128], ["O", 0.796, 0.178, 0.5982], ["O", 0.0275, 0.3413, 0.0005], ["O", 0.2633, 0.2937, 0.8006], ["O", 0.8176, 0.2954, 0.2927], ["O", 0.8344, 0.4506, 0.8169], ["Ga", 0.0047, 0.7456, 0.8691], ["Ga", 0.1467, 0.9711, 0.9193], ["O", 0.4225, 0.6222, 0.5161], ["O", 0.3156, 0.0146, 0.2369], ["O", 0.5422, 0.899, 0.8313], ["Al", 0.2947, 0.659, 0.8643], ["Ga", 0.2751, 0.9868, 0.3938], ["O", 0.8211, 0.0107, 0.8029], ["O", 0.6112, 0.3585, 0.2263], ["O", 0.1551, 0.6978, 0.9186], ["Ga", 0.3487, 0.8858, 0.1454], ["Ga", 0.4635, 0.6922, 0.6552], ["O", 0.9389, 0.8535, 0.6182], ["Al", 0.4667, 0.3628, 0.3085], ["Ga", 0.5664, 0.9382, 0.673], ["Al", 0.8576, 0.5884, 0.7545], ["O", 0.5638, 0.4511, 0.4076], ["O", 0.4366, 0.7556, 0.2009], ["O", 0.9275, 0.9214, 0.2306], ["O", 0.0619, 0.8854, 0.8162], ["Ga", 0.9984, 0.0295, 0.327], ["O", 0.9434, 0.7873, 0.0171], ["O", 0.81, 0.6271, 0.6112], ["Al", 0.8094, 0.7879, 0.591], ["Ga", 0.6478, 0.1386, 0.5558], ["O", 0.36, 0.0889, 0.4755], ["Al", 0.7023, 0.388, 0.3616], ["Ga", 0.0207, 0.4796, 0.1035], ["O", 0.2187, 0.2253, 0.3366], ["O", 0.0094, 0.6271, 0.7511], ["O", 0.4486, 0.846, 0.6091], ["Ga", 0.641, 0.9805, 0.1318], ["O", 0.1556, 0.725, 0.5467], ["O", 0.8619, 0.1721, 0.0627], ["O", 0.4956, 0.9503, 0.0737], ["O", 0.7753, 0.539, 0.3536], ["O", 0.5978, 0.5812, 0.1752], ["O", 0.8566, 0.2315, 0.8359], ["O", 0.2307, 0.2023, 0.0629], ["O", 0.6843, 0.8156, 0.6814], ["Al", 0.5712, 0.133, 0.2969], ["Al", 0.8736, 0.1236, 0.717], ["Al", 0.5002, 0.4895, 0.8301], ["O", 0.2004, 0.8168, 0.174], ["Ga", 0.0689, 0.2826, 0.3197], ["O", 0.2596, 0.6292, 0.3348], ["O", 0.6553, 0.1684, 0.9196], ["O", 0.1727, 0.1117, 0.8488], ["O", 0.4442, 0.2114, 0.2615], ["O", 0.5577, 0.1144, 0.6891], ["O", 0.5963, 0.9753, 0.2914], ["O", 0.8924, 0.5528, 0.0578], ["Al", 0.7598, 0.252, 0.154], ["Al", 0.05, 0.94, 0.6677], ["O", 0.0195, 0.0938, 0.6791], ["O", 0.6565, 0.1387, 0.1681], ["Al", 0.5446, 0.1936, 0.8198], ["Ga", 0.727, 0.3278, 0.8868], ["Ga", 0.5077, 0.6686, 0.0689], ["Ga", 0.8082, 0.6886, 0.0422], ["Ga", 0.2343, 0.5018, 0.2412], ["Ga", 0.4569, 0.4661, 0.5238], ["O", 0.6472, 0.7302, 0.9961], ["O", 0.7712, 0.9544, 0.0428]]}, "structure_after_r2scan": {"lattice_angstrom": [[11.229, 0.116, 0.102], [0.116, 11.658, -0.036], [0.102, -0.036, 11.452]], "sites_fractional": [["O", 0.015, 0.696, 0.3361], ["O", 0.7294, 0.3648, 0.0419], ["Ga", 0.4399, 0.9745, 0.9333], ["O", 0.4182, 0.133, 0.9018], ["Ga", 0.655, 0.7578, 0.8347], ["O", 0.4441, 0.4385, 0.6761], ["O", 0.5741, 0.3449, 0.8223], ["Al", 0.8511, 0.2393, 0.4588], ["Al", 0.1413, 0.1911, 0.7156], ["O", 0.3136, 0.7129, 0.7243], ["O", 0.2009, 0.9508, 0.6168], ["O", 0.195, 0.4777, 0.6364], ["Ga", 0.8933, 0.7877, 0.3065], ["Al", 0.2975, 0.4228, 0.7351], ["O", 0.7788, 0.3796, 0.4974], ["Al", 0.6092, 0.4499, 0.0994], ["O", 0.0347, 0.1577, 0.2286], ["Ga", 0.2784, 0.8164, 0.5957], ["O", 0.3124, 0.8283, 0.4167], ["Al", 0.2759, 0.1987, 0.9199], ["O", 0.0084, 0.5049, 0.5392], ["O", 0.3387, 0.5147, 0.8498], ["O", 0.2011, 0.2513, 0.5843], ["Ga", 0.6374, 0.8779, 0.4137], ["O", 0.0027, 0.2935, 0.4689], ["O", 0.5585, 0.6289, 0.7725], ["Al", 0.1027, 0.6029, 0.6141], ["O", 0.2889, 0.9325, 0.9828], ["O", 0.7877, 0.8083, 0.436], ["O", 0.0837, 0.4205, 0.2444], ["O", 0.7771, 0.7435, 0.2011], ["Al", 0.0852, 0.3706, 0.5796], ["Ga", 0.2031, 0.7028, 0.0728], ["O", 0.3641, 0.7002, 0.9942], ["O", 0.0441, 0.3197, 0.7231], ["O", 0.1669, 0.5543, 0.1004], ["Al", 0.3003, 0.224, 0.4674], ["Ga", 0.0297, 0.1818, 0.0698], ["O", 0.1122, 0.9434, 0.3877], ["O", 0.0305, 0.021, 0.0231], ["Ga", 0.2945, 0.166, 0.2072], ["O", 0.5749, 0.7349, 0.3855], ["Ga", 0.6797, 0.6503, 0.2918], ["Ga", 0.961, 0.3579, 0.8552], ["O", 0.8231, 0.7012, 0.8505], ["O", 0.6347, 0.9794, 0.5343], ["Ga", 0.8533, 0.5193, 0.4938], ["O", 0.6189, 0.2078, 0.4232], ["Ga", 0.7917, 0.0871, 0.9417], ["O", 0.3765, 0.351, 0.4439], ["Ga", 0.1578, 0.7579, 0.3673], ["O", 0.3766, 0.4306, 0.2067], ["Al", 0.9222, 0.9257, 0.0805], ["Ga", 0.4105, 0.7042, 0.3585], ["O", 0.5366, 0.5122, 0.9805], ["O", 0.8763, 0.0968, 0.4148], ["O", 0.7894, 0.1858, 0.604], ["O", 0.0288, 0.3421, 0.0009], ["O", 0.2669, 0.2944, 0.8044], ["O", 0.8216, 0.2989, 0.2931], ["O", 0.8339, 0.4545, 0.8154], ["Ga", 0.0041, 0.75, 0.8623], ["Ga", 0.1464, 0.9716, 0.9163], ["O", 0.4242, 0.6215, 0.5153], ["O", 0.3079, 0.0126, 0.242], ["O", 0.5382, 0.8953, 0.8334], ["Al", 0.2943, 0.6591, 0.8637], ["Ga", 0.2688, 0.9857, 0.4045], ["O", 0.8219, 0.0171, 0.8032], ["O", 0.6164, 0.3567, 0.2229], ["O", 0.1524, 0.7, 0.9201], ["Ga", 0.3453, 0.8855, 0.1507], ["Ga", 0.4685, 0.6901, 0.6532], ["O", 0.9407, 0.855, 0.6178], ["Al", 0.4676, 0.3593, 0.3049], ["Ga", 0.5637, 0.9358, 0.6759], ["Al", 0.8626, 0.5885, 0.7527], ["O", 0.5615, 0.4529, 0.4003], ["O", 0.439, 0.7568, 0.1991], ["O", 0.9242, 0.9248, 0.232], ["O", 0.0674, 0.8866, 0.8099], ["Ga", 0.9916, 0.0333, 0.3291], ["O", 0.9452, 0.7904, 0.0161], ["O", 0.8135, 0.629, 0.6103], ["Al", 0.8129, 0.7871, 0.5903], ["Ga", 0.643, 0.1355, 0.5601], ["O", 0.366, 0.089, 0.4684], ["Al", 0.7065, 0.3974, 0.3572], ["Ga", 0.0214, 0.4783, 0.1019], ["O", 0.2154, 0.2286, 0.3379], ["O", 0.0163, 0.627, 0.7465], ["O", 0.4513, 0.8413, 0.6064], ["Ga", 0.6411, 0.9825, 0.1377], ["O", 0.1586, 0.7182, 0.539], ["O", 0.8622, 0.1748, 0.0638], ["O", 0.4947, 0.9525, 0.0796], ["O", 0.7798, 0.5413, 0.3511], ["O", 0.6005, 0.581, 0.1753], ["O", 0.8582, 0.2355, 0.8361], ["O", 0.2208, 0.1974, 0.0657], ["O", 0.6849, 0.8137, 0.6826], ["Al", 0.5662, 0.1281, 0.3058], ["Al", 0.8721, 0.1286, 0.7181], ["Al", 0.502, 0.4901, 0.8292], ["O", 0.1971, 0.8113, 0.1825], ["Ga", 0.0605, 0.2849, 0.3193], ["O", 0.2659, 0.6246, 0.33], ["O", 0.6537, 0.1703, 0.9248], ["O", 0.1733, 0.1117, 0.8466], ["O", 0.4425, 0.2102, 0.2586], ["O", 0.5526, 0.1106, 0.696], ["O", 0.5917, 0.9733, 0.2969], ["O", 0.8918, 0.5546, 0.0567], ["Al", 0.7546, 0.2539, 0.1574], ["Al", 0.0514, 0.9426, 0.6625], ["O", 0.0209, 0.0951, 0.6762], ["O", 0.6592, 0.1362, 0.1787], ["Al", 0.5414, 0.1924, 0.8255], ["Ga", 0.7244, 0.3261, 0.8874], ["Ga", 0.5087, 0.6687, 0.0681], ["Ga", 0.8116, 0.6916, 0.0415], ["Ga", 0.2364, 0.4995, 0.2369], ["Ga", 0.4544, 0.466, 0.5208], ["O", 0.6487, 0.7307, 0.9955], ["O", 0.7713, 0.9574, 0.0426]]}, "run_times": ["r²SCAN and HSE06 on the channel in our DFT code, 2 runs (3 to 12 atoms): 8 to 30 s each on 16 vCPUs (AMD EPYC, Intel Xeon).", "melt, quench and vibrations of the glass with PET-MAD, 6 runs (125 atoms): 1,431 to 3,516 s each on 4 vCPUs (AMD EPYC, Intel Xeon).", "r²SCAN relaxation of the glass in our DFT code, 6 runs (125 atoms): 185 to 654 s each on 16 vCPUs (AMD EPYC, Intel Xeon).", "levels of the glass in our DFT code, once with HSE06 and twice with dielectric-dependent PBE0, 6 runs (125 atoms): 289 to 630 s each on 16 vCPUs (AMD EPYC, Intel Xeon).", "melt and quench of the film with PET-MAD, 16 runs (147 atoms): 2,215 to 3,009 s each on 4 vCPUs (AMD EPYC).", "relaxation of the sheet on the film with PET-MAD and D3, 16 runs (183 atoms): 546 to 911 s each on 4 vCPUs (AMD EPYC).", "r²SCAN+rVV10 relaxation of the stack in our DFT code, 16 runs (183 atoms): 69 to 355 s each on 16 vCPUs (AMD EPYC, Intel Xeon)."]}